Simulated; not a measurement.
{"formula": "CaSi2", "space_group": "I4_1/amd", "property": "Bader charges", "method": {"name": "r²SCAN, with Bader's analysis of the density", "program": "our DFT code", "known_error": "In our tests on over 100 crystals, our DFT code's and VASP's mean charges of an element differed by 0.01 e in the median, and by about 0.3 e at most, in perchlorates, where our DFT code's match a calculation with all the electrons."}, "notes": ["A Bader charge is not an oxidation state: in a salt it's usually smaller, and in an alloy it also counts how the atoms share the space.", "Our own script averages the atoms' charges, and gives any maximum of the density on a bond between two like atoms of a non-metal or metalloid to those atoms.", "Electrons between the atoms, as in an electride, count as an atom's unless the density has a maximum there.", "The remaining notes are on the crystal's structure and ground state.", "A real form can lie above another if it is made at high pressure or temperature. DFT can also misrank two forms, as r²SCAN puts rutile above anatase, and hcp Co above bcc."], "values": {"mean_charges_e": {"Ca": 1.36, "Si": -0.68}, "mean_basin_volumes_Å3": {"Ca": 13.9, "Si": 23.8}}, "structure": {"origin_choice": 2, "cell": {"a": 4.261, "c": 13.516}, "sites": [["Ca", "4a", 0, 0.75, 0.125], ["Si", "8e", 0, 0.25, 0.2902]], "relaxed_in": "r²SCAN", "starting_structure": "a calculated one from the Materials Project"}, "ground_state": {"method": "r²SCAN", "program": "our DFT code", "energy_above_hull_meV_per_atom": 24, "magnetic_order": "none"}, "notes_on_the_results": {"notes": ["The remaining notes are on the crystal's structure and ground state.", "The crystal lies 24 meV per atom above another structure of this formula, one from the Materials Project in space group R-3m."]}, "run_times": {"this_property": ["Our DFT code, r²SCAN single point with Bader charges (6 atoms, 800 k-points): 8 s on 4 vCPUs (AMD EPYC)."]}}